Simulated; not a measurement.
{"formula": "Ag4Ru6O19", "space_group": "I23", "property": "band gap", "method": {"name": "HSE06, without phonons or spin–orbit coupling", "program": "dft", "known_error": "In our tests HSE06 left no gap in two magnets that are measured to have one of about 1 eV or more."}, "notes": ["The calculation keeps the crystal's symmetry, so it could miss a gap that needs orbitals or charges to order, or atoms to pair.", "Spin–orbit coupling, which is left out, can open a gap in a partly filled 4d or 5d shell.", "The remaining notes are on the crystal's structure and ground state.", "Without a U, r²SCAN can turn an insulating oxide or halide with moments into a metal.", "r²SCAN can give a metal moments that are too large, or that the real one lacks, and can choose the wrong order."], "caution": "The crystal's structure or ground state is in some doubt; see the notes after the results.", "structure": {"cell": {"a": 9.049}, "sites": [["Ag", "8c", 0.1389, 0.1389, 0.1389], ["Ru", "12e", 0.1657, 0.5, 0], ["O", "2a", 0, 0, 0], ["O", "12d", 0.3666, 0, 0], ["O", "24f", 0.0124, 0.2866, 0.3307]], "relaxed_in": "r²SCAN", "starting_structure": "a calculated one from the Alexandria database"}, "values": {"band_gap_eV": 0.0}, "ground_state": {"method": "r²SCAN", "program": "dft", "energy_above_hull_meV_per_atom": 93, "band_gap_eV": 0.0, "magnetic_order": "ferrimagnetic"}, "notes_on_the_results": {"notes": ["It isn't counted as a half-metal in HSE06: the minority spin has a gap of 0.63 eV, but the Fermi level lies at or beyond its lower edge.", "The remaining notes are on the crystal's structure and ground state.", "In its magnetic order, a distortion shifts atoms by up to 0.07 Å, which is averaged out in the structure that is given.", "The ground state leaves out spin–orbit coupling, which is strong on Ru, and can change or remove the moments, and with them the order and any gap."]}, "run_times": {"this_property": ["HSE06 single point with band energies, 2 runs (29 atoms, 54 k-points, bands at 7 k-points, spin-polarised): 3.7 to 4.1 min each on 32 vCPUs (AMD EPYC).", "PBEsol+U single point, 6 runs (29 atoms, 2×2×2 k-mesh, spin-polarised): 11 to 14 s each on 4 vCPUs (AMD EPYC), summing to 75 s.", "PBEsol+U search for the lowest filling of the orbitals (29 atoms, 2×2×2 k-mesh, spin-polarised, light settings): 2.2 min on 4 vCPUs (AMD EPYC).", "Together these used 4.4 vCPU-hours."]}}